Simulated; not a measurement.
{"formula": "Ti4MnN2", "space_group": "Cmcm", "property": "magnetic moments under pressure", "method": {"name": "r²SCAN, from cells of slightly less and more volume with the shape and atoms relaxed, at 0 K", "program": "dft", "known_error": "In our tests of r²SCAN on three strongly magnetic metals, the net moment's fall with pressure was within 12% of the measured one in two of them, but three times too small in YFe₂, and in 29 crystals whose d ln m/d ln V was 1 or more, another meta-GGA found no magnetic order in half, and typically differed by a factor of two in the rest."}, "notes": ["The remaining notes are on the crystal's structure and ground state.", "r²SCAN can give a metal moments that are too large, or that the real one lacks, and can choose the wrong order."], "structure": {"cell": {"a": 3.019, "b": 10.266, "c": 10.829}, "sites": [["Ti", "4a", 0, 0, 0], ["Ti", "4c", 0, 0.4237, 0.25], ["Ti", "8f", 0, 0.2662, 0.6078], ["Mn", "4c", 0, 0.1073, 0.25], ["N", "8f", 0, 0.3655, 0.0581]], "relaxed_in": "r²SCAN", "starting_structure": "a calculated one from the Alexandria database"}, "values": {"log_moment_slope_with_log_volume": 4.44, "hydrostatic_bulk_modulus_GPa": 177}, "ground_state": {"method": "r²SCAN", "program": "dft", "energy_above_hull_meV_per_atom": 82, "magnetic_order": "antiferromagnetic"}, "notes_on_the_results": {"notes": ["With 2% less and more volume (steps of 0.02 in ln V), and the shape and atoms relaxed, in the same magnetic order, the pressure changes by +3.72 and −3.34 GPa, which is a bulk modulus of 177 GPa. Each 1% of volume changes a by 0.32%, b by 0.31% and c by 0.37%.", "The integral of the spin density's size, which is 0.50 μB per atom, changes by −8.89% when squeezed and by +8.87% when stretched, so d ln m/d ln V is 4.44."]}, "run_times": {"this_property": ["r²SCAN relaxation in a fixed cell, 8 runs (28 atoms, 288 k-points, spin-polarised): from 1.9 min (2 steps) to 5.3 min (4 steps) on 16 vCPUs (Intel Xeon), summing to 24 min."]}}